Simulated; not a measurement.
{"formula": "Zr3Ti2Al4", "space_group": "C2/m", "property": "magnetic ground state among collinear orders", "method": {"name": "r²SCAN", "program": "dft", "known_error": "On metals with no moment on V to Ni or in an f shell in our tests, it told rightly whether a magnet has a net moment or is an antiferromagnet in 4 of 7, gave moments to 7 of 18 that have no magnetic order, and made weak magnets' moments several times too large. Its competing phases and elements may have used any of our builds. Put on one zero, their energies agreed within 0.13 meV per atom in nine of ten, but about one magnetic run in fifty ended in another state."}, "notes": ["The moments are spins alone, and a site's is that within a sphere whose radius is about 0.4 of its atom's shortest bond.", "A label such as Zr1 counts that element's sites, in the structure's order."], "caution": "Some of these results are doubtful; see the notes after them.", "values": {"magnetic_order": "antiferromagnetic", "kind_of_order_is_decided_in_this_method": true, "net_moment_μB_per_formula_unit": 0.0, "site_moments_μB": {"Zr1": [0.08, -0.08], "Zr2": [0.2, -0.2], "Ti": [0.59, -0.59]}, "list_of_orders": [{"order": "spins opposed in half of the Ti–Ti pairs at 3.59 Å, all at 4.53 Å and all at 5.34 Å", "energy_meV_per_magnetic_atom": -8.5}, {"order": "the ground state's order (spins opposed in none of the Ti–Ti pairs at 3.59 Å, none at 4.53 Å and all at 5.34 Å)", "energy_meV_per_magnetic_atom": -6.5}, {"order": "spins opposed in half of the Ti–Ti pairs at 3.59 Å, all at 4.53 Å and none at 5.34 Å (0.4 μB on Ti)", "energy_meV_per_magnetic_atom": -5.2}, {"order": "spins opposed in all of the Ti–Ti pairs at 3.59 Å, none at 4.53 Å and none at 5.34 Å", "energy_meV_per_magnetic_atom": -3.1}, {"order": "no moments", "energy_meV_per_magnetic_atom": 0}]}, "structure": {"cell": {"a": 10.275, "b": 4.504, "c": 8.54, "beta": 121.24}, "sites": [["Zr", "2a", 0, 0, 0], ["Zr", "4i", 0.3406, 0, 0.3249], ["Ti", "4i", 0.3538, 0, 0.6837], ["Al", "4i", 0.0476, 0, 0.3818], ["Al", "4i", 0.2929, 0, 0.9553]], "relaxed_in": "r²SCAN", "starting_structure": "a calculated one from the Alexandria database"}, "ground_state": {"method": "r²SCAN", "program": "dft", "energy_above_hull_meV_per_atom": 98}, "notes_on_the_results": {"notes": ["By their coarse meshes of k-points, the list's energies can be several meV off.", "Spins are parallel out to 4.62 Å, and opposed in all of the Ti–Ti pairs at 5.35 Å and in all at 5.61 Å. Only some starts reach its moments, and DFT often gives such a metal moments that the real one lacks, so this one's may not be real.", "This is the lowest state found from 15 collinear starts. The list's distances and energies, per Ti, are from rougher runs with fewer k-points, on the structure relaxed from parallel spins. With the two compared states relaxed and with the full k-points, this state lies 13.1 meV per Ti below the state without moments. The order that is lowest in the list ends 0.2 meV per Ti above this one. The list leaves out further states, from −2.9 up."]}}